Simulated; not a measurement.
{"formula": "CoP", "space_group": "Pnma", "property": "the elastic constants, and the bulk, shear and Young's moduli", "method": {"name": "small strains, starting from the crystal as relaxed in PBE+U (U = 3.32 eV on Co)", "program": "our DFT code", "run_in": "PBE+U", "as_run": ["Our DFT code strained the relaxed crystal, in PBE+U."], "in_general": "The cell is strained slightly along each independent direction, its atoms are relaxed, and the elastic constants are read from the stresses, in the ground state's own method and magnetic order. The moduli are Hill's means for a dense polycrystal at 0 K. They say how a perfect crystal gives at first, and nothing of when it yields or breaks. Our DFT code, VASP or ABINIT gives the forces and stresses, and our own scripts fit the constants to them. Outside our DFT code they also relax the atoms, and they correct VASP's stress for its cutoff."}, "notes": ["Our DFT code strained the relaxed crystal, in PBE+U."], "structure": {"cell": {"a": 5.053, "b": 3.258, "c": 5.577}, "sites": [["Co", "4c", -0.001, 0.25, 0.2014], ["P", "4c", 0.1909, 0.25, 0.5798]], "relaxed_in": "PBE+U (U = 3.32 eV on Co)", "starting_structure": "a measured one from the Crystallography Open Database"}, "values": {"bulk_modulus_in_GPa": 186, "shear_modulus_in_GPa": 106, "Young's_modulus_in_GPa": 267}, "notes_on_the_results": {"notes": ["Elastic constants in GPa (atoms relaxed under strains of about 2%, x along a and y in the plane of a and b): C₁₁ = 349, C₁₂ = 117, C₁₃ = 105, C₂₂ = 302, C₂₃ = 136, C₃₃ = 304, C₄₄ = 95.3, C₅₅ = 133, C₆₆ = 110.", "A polycrystal, by Hill's mean: bulk modulus 186 GPa, shear modulus 106 GPa, Young's modulus 267 GPa, Poisson's ratio 0.26."]}, "run_times": {"this_calculation": ["Our DFT code, PBE+U relaxation in a fixed cell for the elastic constants, 7 runs (8 atoms, 3,528 k-points, spin-polarised): from 71 s (3 steps) to 7.1 min (6 steps) on 16 vCPUs, summing to 29 min."]}}